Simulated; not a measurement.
{"material": "amorphous Ga₆₆In₃₄ oxide", "nominal_atomic_percent": {"Ga": 26.4, "In": 13.6, "O": 60.0}, "how_its_cells_were_made": "The learned potential PET-MAD-S 1.6 cooled 6 melts of about 100 atoms (starting temperature 3100 to 3400 K) at 67 to 74 K/ps, with its pressure corrected to DFT's, to 45% of their starting temperature, and then to 300 K in a few ps. VASP, in r²SCAN+rVV10 without spin, then relaxed each glass's atoms and volume at 0 K. Springs kept the hot anions from pairing. So fast a quench leaves more disorder than a real glass has, and the composition may really crystallise or unmix.", "cell": "Number 4 of 6. One cell's values scatter about the glass's.", "atoms_in_the_cell": {"Ga": 27, "In": 13, "O": 60}, "structure": {"method": "A learned potential's quench, last relaxed in r²SCAN+rVV10 by our DFT code.", "cubic_cell_side_angstrom": 10.716, "positions_angstrom": {"Ga": [[8.47, 9.32, 9.21], [8.55, 4.49, 0.6], [10.64, 8.61, 6.06], [9.75, 0.66, 7.11], [9.97, 7.6, 3.18], [1.07, 2.8, 6.02], [1.96, 6.06, 1.81], [6.81, 6.9, 10.5], [3.74, 2.58, 10.65], [4.41, 10.5, 9.83], [3.24, 5.0, 4.47], [1.36, 9.11, 8.8], [6.56, 0.65, 7.2], [5.27, 10.07, 4.36], [7.01, 3.95, 8.64], [5.06, 0.97, 1.96], [10.69, 8.1, 0.46], [10.68, 4.44, 3.43], [8.87, 3.32, 6.1], [7.86, 5.29, 3.63], [5.52, 4.1, 1.98], [7.22, 1.36, 10.21], [1.5, 1.42, 8.92], [2.73, 9.22, 1.35], [1.97, 6.24, 6.96], [2.48, 1.25, 3.05], [3.36, 0.82, 5.87]], "In": [[7.46, 8.24, 5.55], [3.87, 3.34, 7.2], [10.61, 10.5, 3.53], [9.31, 6.39, 8.33], [2.73, 8.43, 4.29], [4.02, 5.52, 9.7], [10.07, 1.95, 1.14], [6.03, 5.48, 6.16], [5.23, 7.2, 2.25], [7.44, 1.75, 3.93], [0.87, 4.46, 9.65], [7.93, 9.65, 1.96], [4.45, 8.52, 7.48]], "O": [[5.69, 10.16, 8.51], [3.48, 2.06, 1.73], [4.89, 1.54, 6.67], [1.53, 8.95, 0.02], [2.18, 4.32, 6.15], [0.72, 1.45, 2.53], [8.06, 10.46, 10.64], [9.58, 5.91, 3.85], [2.1, 10.04, 2.92], [4.2, 0.76, 3.88], [2.94, 3.66, 9.16], [5.02, 6.96, 0.1], [8.9, 0.83, 2.7], [5.39, 4.57, 8.04], [2.95, 7.56, 2.21], [3.2, 9.38, 8.84], [9.9, 3.93, 1.87], [6.48, 10.11, 5.72], [4.84, 8.39, 3.86], [10.14, 8.34, 9.43], [4.34, 9.94, 0.96], [10.27, 2.44, 7.2], [2.25, 1.79, 7.25], [8.12, 4.67, 7.27], [7.68, 7.67, 9.12], [10.0, 9.15, 1.81], [0.22, 6.79, 1.73], [6.79, 6.48, 4.46], [5.47, 1.27, 0.06], [2.05, 1.69, 4.82], [10.39, 3.42, 4.91], [0.42, 10.72, 8.44], [6.07, 2.48, 2.56], [10.44, 10.43, 5.66], [7.01, 2.11, 8.53], [6.03, 7.42, 6.84], [7.23, 4.99, 1.93], [9.18, 7.68, 6.63], [2.79, 6.63, 5.28], [0.56, 8.32, 4.33], [4.43, 5.32, 2.86], [8.33, 10.45, 7.8], [8.61, 8.74, 3.86], [4.64, 4.19, 5.36], [6.38, 10.65, 2.9], [7.23, 5.11, 10.05], [3.56, 9.69, 5.84], [8.33, 2.64, 0.19], [9.77, 5.38, 10.18], [2.19, 5.58, 0.1], [4.86, 4.0, 0.27], [0.5, 5.55, 7.89], [8.03, 1.59, 5.98], [1.28, 8.13, 7.19], [0.55, 2.45, 10.14], [7.17, 7.74, 1.43], [7.7, 3.78, 4.64], [1.77, 4.85, 3.22], [3.45, 6.59, 8.0], [3.03, 1.06, 9.88]]}}, "density": {"method": "The volume that VASP's r²SCAN+rVV10 gave after the learned potential's quench.", "known_error": "It was 4% from the measured density (root mean square) in 45 oxide glasses and dense films.", "g_per_cm3": 5.85}, "thermal_conductivity": {"method": "Calculated by the harmonic theory of Allen and Feldman, in r²SCAN+rVV10 without spin, by our plane-wave PAW DFT code. That relaxed the cell's atoms again at its volume, to 0.003 eV/Å, and found its force constants by perturbation theory, at 500 eV and Γ. They were interpolated to 4×4×4 wavevectors, with the long-ranged forces of the Born charges. A mode's diffusivity sums its couplings to the others by the heat flux, and we gave that sum's delta function a Gaussian's standard deviation of 1 meV, which is four spacings of the lower half of the modes. The modes have Bose–Einstein statistics, and the structure is frozen at every temperature. Anharmonicity, the long free paths of sound waves, any electrons' heat and a film's interfaces are left out.", "known_error": "It usually reads low, and it failed its check on films. For about 55 bulk oxide glasses at room temperature, it gave a median 0.8 of the measured value, and 0.65 to 1.1 for eight in ten. About a quarter of those were measured as diffusivities, which we multiplied by our own heat capacities. For 19 oxide and nitride films the median was 0.8 too, but that range was 0.5 to 1.6, and it predicted the changes between one laboratory's films no better than assuming none. In–Zn and In–Ga–Zn oxides read 0.45 to 0.75, and no oxide of Hf or Zr could be checked. Other temperatures are nearly unchecked, and the cold values can be much lower still, as Si₃N₄'s was at 100 K.", "at_300_k_w_per_m_k": 0.834, "along_x_y_and_z_at_300_k_w_per_m_k": [0.901, 0.749, 0.851], "by_temperature_w_per_m_k": {"100 K": 0.463, "150 K": 0.614, "200 K": 0.715, "250 K": 0.785, "300 K": 0.834, "400 K": 0.894, "500 K": 0.928, "600 K": 0.948}}, "dielectric_response": {"method": "Perturbation theory in r²SCAN+rVV10 by our DFT code, on a shifted 2×2×2 mesh, with the ions' part from the harmonic modes at Γ. One soft mode can dominate that part in a cell.", "known_error": "These weren't themselves checked against measurements. In 356 oxide cells both constants were a median 2% above those of a method in VASP, whose static constant erred by about 25% against measured oxides. That one was 1.6 to 1.8 times too high for five of nine films with much La or Zr, and only 0.4 to 0.6 of the four highest measured constants, those of Nb₂O₅, SrTa₂O₆, LaLuO₃ and a bismuth borate.", "electronic_dielectric_constant": 3.86, "static_dielectric_constant": 15.0, "mean_born_charges_e": {"Ga": 2.96, "In": 3.25, "O": -2.04}}, "run_times": ["r²SCAN+rVV10 relaxation, perturbation theory with a field and Allen–Feldman sums in our DFT code (100 atoms): 564 s on 16 vCPUs (AMD EPYC)."]}